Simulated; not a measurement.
{"subject": "A step of wet etching: the Hf–O bond of Hf(OH)₃–OHf(OH)₃, attacked in water by H₃O⁺ (hydrolysis), with 1 further water molecule", "context": "The cluster is a free molecule that stands for one site of HfO₂, with no lattice to hold it. A metal starts with at most four neighbours here, fewer than it has in many solids, and so may react far more easily than its film. Its levels include its uptake of water, which is taken to be fast, so they aren't like for like with a nonmetal's. It can take up only the case's own few waters, which it shares with any second metal, so it may still have too few. The etchant is met in acid baths. Clusters and etchants are crossed systematically, so this needn't be a workable etch, and one step's rate isn't a film's etch rate.", "cluster_smiles": "[OH][Hf]([OH])([OH])[O:2][Hf:1]([OH])([OH])[OH]", "etchant_smiles": "[OH3+:3]", "numbered_atoms": "1 is the centre, 2 leaves it, and 3 or an atom like it attacks. Protons on N, O, S and halogens are free to move, so the names are of the starting forms.", "total_charge": 1, "method": {"search": "A learned potential (OrbMol-v2), with a correction for the solvent that we fitted to DFT, searched at random for the complexes, intermediates and saddles, with protons passing directly or by way of the other molecules. It kept only paths on which the named etchant breaks the named bond, though a water may bind the centre too, and which leave the cluster's other bonds whole. So an attack by another of the molecules, on another bond or on a capping group may be faster. It also left out structures with a further bridge to a metal, which can be much lower. Most of that search ran on a quicker network that we taught to copy the potential, which then refined the lowest. A second search tried more of the waters on each metal, and other ways of sharing them and their protons, at the minima and saddles of the likelier paths, and a third did so again at those that then seemed to decide the barrier. DFT converged those that seemed clearly lower, and ωB97M-V chose among them. B3LYP-D4 binds each of a metal's ligands about 10 kJ/mol more weakly than ωB97M-V. That, and its liking for H₃O⁺, were then allowed for in choosing those forms, the paths and the side wells. All structures are closed shells, so no path by way of radicals, or of the solid's own electrons and holes, was searched.", "structures_and_vibrations": "B3LYP-D4 in PySCF, in a C-PCM continuum of water with SMD's radii (but at least 2 Å for metals), then converged the lowest candidates, followed each saddle downhill to both its ends by relaxations in short steps, and gave the vibrations, by differences of its forces. Its basis is def2-SVP on H to F, and def2-TZVP on heavier atoms without the main groups' f functions, with diffuse functions on N, chalcogens and halogens. Every structure, vibration and energy here is from DFT or beyond. ", "energies": "Final energies are single points by PySCF, in the def2-TZVPD basis with density fitting, in SMD's continuum of water at 25 °C, with SMD18's radii for Br and I and at least 2 Å for each metal. Elements past Kr have def2's scalar-relativistic core potentials, and there is no other relativity, no spin–orbit coupling and no counterpoise correction. The second continuum is C-PCM, with 1.2 times the van der Waals radii (1.32 Å for H, and at least 2.4 Å for metals) and no surface tensions. The values in a vacuum are on the same structures. There most ions with two or more negative charges don't bind their last electrons, which only the basis holds in. CCSD(T) is a composite estimate of its basis limit in a vacuum, with ωB97M-V's solvation energy added: Hartree–Fock in quadruple zeta, MP2's correlation extrapolated from triple and quadruple zeta (both by PySCF), and Psi4's DLPNO-CCSD(T) less its local MP2 in triple zeta, with its normal cut-offs, but for a tight one on pairs and looser ones on triples. The bases are jun-cc-pV(n+d)Z for H, B to F and Al to Cl, cc-pwCVnZ for the d block, and aug-cc-pwCVnZ less its highest diffuse shell for the heavier p block, with core potentials from Cu on. The d block's outer cores and the heavier p block's d shells are correlated, and other cores are frozen. On 14 small reactions of ours, the local approximation was 0.014 eV (0.6% of their mean size) from canonical CCSD(T) on average, and at most 0.04 eV (3%), and bound every complex a little too weakly.", "charges_and_bond_orders": "Charges, Wiberg's bond orders (both in intrinsic atomic orbitals) and frontier levels are ωB97M-V's in SMD. Atoms are numbered by their lines in that point's own structure, and angles are in degrees.", "free_energies": "A free energy adds to each method's energy the zero-point and thermal terms of a rigid rotor and harmonic oscillator, with Grimme's free-rotor entropy for soft modes, at 1 mol/L. Each state is the lowest arrangement that was found for it, with no symmetry number or entropy of conformers, so values are for one bond. Changes of conformer and of hydrogen bonds, the moves of protons away from an intermediate's centre or within the reactants' and products' complexes, and a metal's uptake of water are all taken to be fast.", "barriers_and_rates": "The barrier is the largest rise in free energy along the path, from the separate reactants, their complex, or any intermediate that is reached before that rise's top. B3LYP-D4, with estimated thermal terms, judges which minima off the path are so reached. But where such a minimum seemed deep enough to raise the barrier, and its way in lay within about 30 kJ/mol of that top, ωB97M-V at 25 °C settles it for all methods. Every method's barrier is along the path that is lowest by ωB97M-V, which needn't be its own lowest. Rates are Eyring's, with no tunnelling or recrossing. The continuum is that of pure water at 25 °C at every temperature, which is a rough stand-in for a hot or concentrated bath, and its own entropy is counted in the energy. Bringing molecules together costs a gas's entropy here, so a barrier from the separate reactants probably grows too fast with temperature, by roughly 15 kJ/mol in 100 K, and these rates give no reliable activation energy."}, "known_errors": "These calculations missed their check against measurements, in every method. On 31 measured rates of molecules in water, ωB97M-V's barriers are 13 kJ/mol (17%) off on average, which is over a hundredfold in rate. It orders 49 of 53 clearly different pairs of molecules' rates rightly, but its differences are about as far off as the measured ones are large. Against 19 etch rates of Si, Ge and their compounds, each taken as one site's barrier, it's 27 kJ/mol (30%) off, and orders only 16 of 21 clear pairs rightly, so it doesn't predict selectivities. Its 22 activation energies are 30 kJ/mol (51%) too low on average. No molecule tested an oxidation, fluoride's attack on Si, or any bond of Si or Ge but Si–O, and nothing tested HfO₂, ZrO₂, a low-k film or any III–V compound but AlN. For metals, ωB97M-V's barriers are 15 kJ/mol (29%) too low on average for eight exchanges on dissolved Al and Ga. Against nine etch rates of metals' oxides they are 44 (54%) too low, and order only 8 of 14 clear pairs rightly. The continuum alone hydrates a small ion too weakly, so with few waters the separate reactants lie too high, by tens of kJ/mol where there are none, and the levels above them are too low. The barrier can still be much higher, with so little water to carry a proton or hydrate the group that leaves. Water's own path also runs in such a bath, so a barrier above water's doesn't mean that this etchant slows the step. In our own tests, three new searches in place of the one, with an earlier and less thorough way of following them up, moved 102 barriers by 4 kJ/mol (6%) on average, 13 of them by over 10, and by at most 26. Converging and vibrating the structures again in a triple-zeta basis on every atom moved 21 smaller cases' barriers by 1.2 kJ/mol (1.4%) on average, and by at most 4. The forces leave out the grid's response. Adding it, on a finer grid, moved 34 structures' free energies by 0.3 kJ/mol on average (0.4% of a typical barrier), and by at most 3.", "separate_reactants": {"about": "The zero of every level is the cluster alone at 1 mol/L, and the etchant together with its waters at 1 mol/L, each in the continuum. Its metal has taken up no more water there, so the other levels include any that it then binds.", "cluster": {"centre": "Hf6", "centre's_charge": 1.86, "centre's_neighbours": [{"atoms": "Hf6–O5", "group": "O(Hf), which leaves", "length_ang": 1.968, "bond_order": 0.92, "charge": -0.86, "hydrogen_bonds_accepted": 0}, {"atoms": "Hf6–O7", "group": "OH", "length_ang": 1.984, "bond_order": 0.88, "charge": -0.87, "hydrogen_bonds_accepted": 0, "angle_from_the_leaving_atom": 113}, {"atoms": "Hf6–O8", "group": "OH", "length_ang": 2.009, "bond_order": 0.8, "charge": -0.87, "hydrogen_bonds_accepted": 1, "angle_from_the_leaving_atom": 103}, {"atoms": "Hf6–O9", "group": "OH", "length_ang": 1.998, "bond_order": 0.85, "charge": -0.88, "hydrogen_bonds_accepted": 0, "angle_from_the_leaving_atom": 109}], "highest_filled_eV": -10.87, "lowest_empty_eV": 0.514}, "etchant_with_its_waters": {"molecules": "H₃O⁺ + H₂O", "highest_filled_eV": -13.067}}, "mechanism": "hydrolysis, in which the metal's uptake of water isn't counted as a step of its own", "lowest_path_found": [{"point": "the reactants' complex", "molecules": "Hf₂H₁₁O₉⁺", "free_energy_at_25_C_kJ_per_mol": {"ωB97M-V": -88.2, "PBE0-D3(BJ)": -71.7, "r²SCAN-D4": -77.6, "LC-ωPBE-D3(BJ)": -82.1, "ωB97M-V in C-PCM": -108.0}, "energy_without_thermal_terms_by_ωB97M-V_kJ_per_mol": -157.1, "centre": "Hf6", "centre's_charge": 1.74, "centre's_neighbours": [{"atoms": "Hf6–O5", "group": "O(Hf), which leaves", "length_ang": 1.999, "bond_order": 0.84, "charge": -0.83, "hydrogen_bonds_accepted": 0}, {"atoms": "Hf6–O7", "group": "OH", "length_ang": 1.994, "bond_order": 0.88, "charge": -0.85, "hydrogen_bonds_accepted": 0, "angle_from_the_leaving_atom": 101}, {"atoms": "Hf6–O8", "group": "OH", "length_ang": 1.996, "bond_order": 0.88, "charge": -0.85, "hydrogen_bonds_accepted": 0, "angle_from_the_leaving_atom": 104}, {"atoms": "Hf6–O9", "group": "OH₂", "length_ang": 2.296, "bond_order": 0.32, "charge": -0.69, "hydrogen_bonds_accepted": 0, "angle_from_the_leaving_atom": 159}, {"atoms": "Hf6–O10", "group": "OH₂", "length_ang": 2.288, "bond_order": 0.34, "charge": -0.71, "hydrogen_bonds_accepted": 0, "angle_from_the_leaving_atom": 85}, {"atoms": "Hf6–O11", "group": "OH₂", "length_ang": 2.304, "bond_order": 0.32, "charge": -0.72, "hydrogen_bonds_accepted": 0, "angle_from_the_leaving_atom": 89}]}, {"point": "saddle 1", "what": "Between the two ends of its descents, Hf6–O5 breaks.", "unstable_mode_per_cm": "110i", "that_mode_mostly_changes": ["O5–Hf6"], "free_energy_at_25_C_kJ_per_mol": {"ωB97M-V": -27.4, "PBE0-D3(BJ)": -18.0, "r²SCAN-D4": -21.7, "LC-ωPBE-D3(BJ)": -25.0, "ωB97M-V in C-PCM": -29.7}, "energy_without_thermal_terms_by_ωB97M-V_kJ_per_mol": -94.8, "centre": "Hf6", "centre's_charge": 1.79, "centre's_neighbours": [{"atoms": "Hf6–O5", "group": "OH(Hf), which leaves", "length_ang": 3.063, "bond_order": 0.08, "charge": -0.85, "hydrogen_bonds_accepted": 0}, {"atoms": "Hf6–O7", "group": "OH", "length_ang": 1.947, "bond_order": 1.0, "charge": -0.8, "hydrogen_bonds_accepted": 0, "angle_from_the_leaving_atom": 84}, {"atoms": "Hf6–O8", "group": "OH", "length_ang": 2.017, "bond_order": 0.79, "charge": -0.86, "hydrogen_bonds_accepted": 1, "angle_from_the_leaving_atom": 62}, {"atoms": "Hf6–O9", "group": "OH", "length_ang": 1.973, "bond_order": 0.94, "charge": -0.83, "hydrogen_bonds_accepted": 0, "angle_from_the_leaving_atom": 169}, {"atoms": "Hf6–O10", "group": "OH₂", "length_ang": 2.246, "bond_order": 0.37, "charge": -0.7, "hydrogen_bonds_accepted": 0, "angle_from_the_leaving_atom": 85}, {"atoms": "Hf6–O11", "group": "OH₂", "length_ang": 2.222, "bond_order": 0.4, "charge": -0.71, "hydrogen_bonds_accepted": 0, "angle_from_the_leaving_atom": 80}]}, {"point": "the products' complex", "molecules": "HfH₇O₅⁺ + HfH₄O₄", "free_energy_at_25_C_kJ_per_mol": {"ωB97M-V": -29.8, "PBE0-D3(BJ)": -25.7, "r²SCAN-D4": -25.7, "LC-ωPBE-D3(BJ)": -30.0, "ωB97M-V in C-PCM": -26.5}, "energy_without_thermal_terms_by_ωB97M-V_kJ_per_mol": -96.3, "centre": "Hf6", "centre's_charge": 1.84, "centre's_neighbours": [{"atoms": "Hf6–O5", "group": "OH(Hf), which leaves", "length_ang": 3.809, "bond_order": 0, "charge": -0.87, "hydrogen_bonds_accepted": 0}, {"atoms": "Hf6–O7", "group": "OH", "length_ang": 1.983, "bond_order": 0.91, "charge": -0.85, "hydrogen_bonds_accepted": 0}, {"atoms": "Hf6–O8", "group": "OH₂", "length_ang": 2.237, "bond_order": 0.37, "charge": -0.71, "hydrogen_bonds_accepted": 0}, {"atoms": "Hf6–O9", "group": "OH", "length_ang": 1.951, "bond_order": 0.99, "charge": -0.8, "hydrogen_bonds_accepted": 0}, {"atoms": "Hf6–O10", "group": "OH", "length_ang": 2.005, "bond_order": 0.81, "charge": -0.84, "hydrogen_bonds_accepted": 1}, {"atoms": "Hf6–O11", "group": "OH₂", "length_ang": 2.199, "bond_order": 0.42, "charge": -0.71, "hydrogen_bonds_accepted": 0}]}], "barrier": {"at_25_C_kJ_per_mol": {"ωB97M-V": 60.8, "PBE0-D3(BJ)": 53.7, "r²SCAN-D4": 56.0, "LC-ωPBE-D3(BJ)": 57.1, "ωB97M-V in C-PCM": 81.5}, "range_over_the_methods_kJ_per_mol": 27.8, "that_range_as_percent_of_ωB97M-V's_barrier": 46, "by_ωB97M-V_it_runs": "from the reactants' complex to saddle 1", "its_parts_by_ωB97M-V_kJ_per_mol": {"energy_in_a_vacuum": 60.0, "the_continuum": 2.2, "zero_point_energy": -4.3, "thermal_enthalpy": -3.2, "minus_T_times_entropy": 6.0}, "the_same_rise_by_the_structures'_B3LYP-D4_kJ_per_mol": 45.4}, "rates": [{"celsius": 25, "barrier_by_ωB97M-V_kJ_per_mol": 60.8, "log10_of_the_rate_per_second_with_1_mol_per_L_of_etchant": {"ωB97M-V": 2.1, "PBE0-D3(BJ)": 3.4, "r²SCAN-D4": 3.0, "LC-ωPBE-D3(BJ)": 2.8, "ωB97M-V in C-PCM": -1.5}}, {"celsius": 80, "barrier_by_ωB97M-V_kJ_per_mol": 62.1, "log10_of_the_rate_per_second_with_1_mol_per_L_of_etchant": {"ωB97M-V": 3.7, "PBE0-D3(BJ)": 4.7, "r²SCAN-D4": 4.4, "LC-ωPBE-D3(BJ)": 4.2, "ωB97M-V in C-PCM": 0.7}}, {"celsius": 160, "barrier_by_ωB97M-V_kJ_per_mol": 64.1, "log10_of_the_rate_per_second_with_1_mol_per_L_of_etchant": {"ωB97M-V": 5.2, "PBE0-D3(BJ)": 6.1, "r²SCAN-D4": 5.8, "LC-ωPBE-D3(BJ)": 5.7, "ωB97M-V in C-PCM": 2.8}}], "net_reaction": {"about": "That bond's reaction with the neutral reagent, between separate molecules in the continuum with no explicit water, each at 1 mol/L but for water, which is pure. Against eight measured equilibria, ωB97M-V's net reactions are 28 kJ/mol (109%) too favourable for the four in which HF replaces a borate's OH, and 6 (47%) off on average for the rest.", "smiles": "O + [OH][Hf]([OH])([OH])[O][Hf]([OH])([OH])[OH] >> [OH][Hf]([OH])([OH])[OH] + [OH][Hf]([OH])([OH])[OH]", "free_energy_at_25_C_kJ_per_mol": {"ωB97M-V": 4.7, "PBE0-D3(BJ)": 6.4, "r²SCAN-D4": 6.4, "LC-ωPBE-D3(BJ)": 4.1, "CCSD(T)": 12.6, "ωB97M-V in C-PCM": 1.8}, "energy_without_thermal_terms_by_ωB97M-V_kJ_per_mol": 36.6}, "starts_in_the_search": 10511, "series": ["M(OH)₃–OM(OH)₃, in which what changes is the element M", "Hf(OH)₃ bound to a metal through O, in which what changes is the group that leaves", "Hf(OH)₃–OHf(OH)₃ with each etchant"], "structures_ang": {"the separate cluster": ["O -1.800 1.002 2.934", "Hf -0.548 -0.175 1.911", "O -1.511 -1.560 0.855", "O 0.728 -0.978 3.224", "O 0.408 0.819 0.498", "Hf 0.603 0.547 -1.441", "O 2.437 0.015 -1.981", "O -0.698 -0.933 -1.832", "O 0.066 2.229 -2.377", "H -2.575 1.449 2.565", "H -1.360 -1.530 -0.115", "H 1.362 -1.684 3.034", "H 3.184 -0.222 -1.414", "H -0.691 -1.492 -2.621", "H 0.396 2.512 -3.241"], "the reactants' complex": ["O -2.271 3.248 -1.680", "Hf -1.406 1.500 -1.298", "O -2.617 -0.034 -0.797", "O -0.197 0.774 -2.738", "O -0.223 1.451 0.250", "Hf 0.845 -0.017 1.086", "O 0.224 0.072 2.979", "O 2.626 0.824 1.404", "O 1.838 -2.072 1.345", "O 1.407 -0.576 -1.060", "O -0.881 -1.472 0.623", "H -2.191 4.098 -1.227", "H -3.366 -0.367 -1.312", "H 0.134 1.256 -3.508", "H -0.669 -0.022 3.336", "H 3.345 0.977 0.777", "H 2.553 -2.143 1.998", "H 1.290 -2.868 1.447", "H 1.555 -1.503 -1.306", "H 0.911 -0.139 -1.809", "H -1.633 -1.060 0.104", "H -1.276 -1.926 1.384"], "saddle 1": ["O 1.034 1.893 1.276", "Hf 2.159 0.362 0.612", "O 3.963 0.227 1.400", "O 2.122 0.582 -1.376", "O 1.017 -1.215 0.958", "Hf -1.673 -0.624 -0.379", "O -2.411 -1.522 1.183", "O -0.589 -2.171 -1.085", "O -3.251 -0.399 -1.542", "O -0.475 0.651 -1.788", "O -1.437 1.239 0.810", "H 1.246 2.503 1.998", "H 4.383 -0.496 1.887", "H 2.793 0.350 -2.035", "H -2.632 -1.762 2.088", "H -0.217 -2.158 -1.979", "H -4.155 -0.655 -1.310", "H 0.753 -1.842 0.253", "H 0.530 0.624 -1.766", "H -0.726 1.585 -1.872", "H -0.500 1.570 1.023", "H -1.934 1.257 1.644"], "the products' complex": ["O 1.070 1.558 1.467", "Hf 2.331 0.270 0.548", "O 4.219 0.517 1.073", "O 1.988 0.570 -1.405", "O 1.622 -1.524 0.931", "Hf -1.845 -0.608 -0.354", "O -3.283 -0.450 -1.710", "O -0.602 0.672 -1.703", "O -2.802 -1.462 1.117", "O -0.547 -2.089 -0.735", "O -1.407 1.079 0.987", "H 1.309 2.459 1.732", "H 4.846 -0.131 1.426", "H 2.595 0.896 -2.085", "H -4.203 -0.695 -1.532", "H -0.873 1.592 -1.851", "H -3.207 -1.636 1.972", "H 0.865 -1.848 0.387", "H 0.408 0.661 -1.666", "H -0.181 -2.223 -1.621", "H -0.432 1.327 1.181", "H -1.870 1.063 1.840"]}, "run_times": ["search by a learned potential (OrbMol-v2) plus a model of solvation, 5 runs (7 to 22 atoms): 55 to 1,710 s each on 16 vCPUs (AMD EPYC, Intel Xeon).", "convergence of saddles, with the descents to their ends, by B3LYP-D4 in C-PCM water, in PySCF (22 atoms): 1,317 s on 8 vCPUs (AMD EPYC).", "relaxation of the lowest candidates by B3LYP-D4 in C-PCM water, in PySCF, 3 runs (15 to 22 atoms): 427 to 597 s each on 8 vCPUs (AMD EPYC, Intel Xeon).", "vibrations by B3LYP-D4 in C-PCM water, in PySCF, 4 runs (15 to 22 atoms): 311 to 891 s each on 16 vCPUs (AMD EPYC).", "def2-TZVPD single points in PySCF, in four functionals in SMD water, and in ωB97M-V also in C-PCM and a vacuum, 7 runs (3 to 22 atoms): 18 to 1,328 s each on 4 vCPUs (AMD EPYC, Intel Xeon).", "search by a learned potential (OrbMol-v2) plus a model of solvation, 3 runs (3 to 9 atoms): 10 to 290 s each on 4 vCPUs (AMD EPYC).", "relaxation of the lowest candidates by B3LYP-D4 in C-PCM water, in PySCF, 3 runs (3 to 9 atoms): 15 to 189 s each on 4 vCPUs (AMD EPYC).", "vibrations by B3LYP-D4 in C-PCM water, in PySCF, 3 runs (3 to 9 atoms): 7 to 174 s each on 4 vCPUs (AMD EPYC)."]}